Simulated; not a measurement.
{"formula": "NbRh3", "space_group": "Pm-3m", "property": "the elastic constants, and the bulk, shear and Young's moduli", "method": {"name": "small strains, starting from the crystal as relaxed in vdW-DF3-opt2", "program": "VASP 6.6.1", "run_in": "vdW-DF3-opt2", "as_run": ["VASP strained the relaxed crystal, in vdW-DF3-opt2."], "in_general": "The cell is strained slightly along each independent direction, its atoms are relaxed, and the elastic constants are read from the stresses, in the ground state's own method and magnetic order. The moduli are Hill's means for a dense polycrystal at 0 K. They say how a perfect crystal gives at first, and nothing of when it yields or breaks. Our DFT code, VASP or ABINIT gives the forces and stresses, and our own scripts fit the constants to them. Outside our DFT code they also relax the atoms, and they correct VASP's stress for its cutoff."}, "notes": ["VASP strained the relaxed crystal, in vdW-DF3-opt2."], "structure": {"cell": {"a": 3.868}, "sites": [["Nb", "1a", 0, 0, 0], ["Rh", "3c", 0, 0.5, 0.5]], "relaxed_in": "vdW-DF3-opt2", "starting_structure": "a measured one from the Crystallography Open Database"}, "values": {"bulk_modulus_in_GPa": 269, "shear_modulus_in_GPa": 157, "Young's_modulus_in_GPa": 393}, "notes_on_the_results": {"notes": ["Elastic constants in GPa (atoms relaxed under strains of about 2%): C₁₁ = 424, C₁₂ = 191, C₄₄ = 191.", "A polycrystal, by Hill's mean: bulk modulus 269 GPa, shear modulus 157 GPa, Young's modulus 393 GPa, Poisson's ratio 0.26."]}, "run_times": {"this_calculation": ["The learned potential PET-OMat, finite-difference Hessian to precondition DFT's relaxation, 2 runs (4 atoms): 1 s each on 4 vCPUs (AMD EPYC).", "VASP, vdW-DF3-opt2 relaxation in a fixed cell for the elastic constants, 2 runs (4 atoms, 19×19×19 k-mesh, 1 step): 5.2 to 5.5 min each on 16 vCPUs.", "Together these used 2.9 vCPU-hours."]}}